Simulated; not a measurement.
{"formula": "MnSO4", "space_group": "F-43m", "property": "effective masses", "method": {"name": "r²SCAN+U without spin–orbit coupling or phonons, as the bare bands' conductivity masses, averaged over each edge's carriers at 300 K", "program": "The DFT code and BoltzTraP2 26.3.1"}, "notes": ["The distance to the next band is the least at one k-point, among the states within 0.1 eV of the edge.", "The masses are averaged over magnetic domains.", "The moments are held in their order, which a real crystal may have lost at 300 K. Another order, even of nearly the same energy, can halve or double a heavy mass.", "These masses can depend strongly on the U, and with the same U two codes differed by a quarter in one of our tests. Real carriers in such a crystal may hop as small polarons, which are left out.", "The remaining notes are on the crystal's structure and ground state.", "In our tests on oxides of divalent Mn or Ni, the gap in r²SCAN with a U was mostly too narrow, by up to 1.8 eV.", "r²SCAN+U can choose the wrong magnetic order, or give one to a crystal that really has none."], "caution": "Some of these results are doubtful; see the notes after them.", "structure": {"cell": {"a": 8.04}, "sites": [["Mn", "4a", 0, 0, 0], ["S", "4c", 0.25, 0.25, 0.25], ["O", "16e", 0.1445, 0.1445, 0.1445]], "relaxed_in": "r²SCAN+U (U = 1.7 eV on Mn)", "starting_structure": "a calculated one from the Open Quantum Materials Database"}, "values": {"electron_mass_mₑ": 0.67, "electron_density_of_states_mass_mₑ": 0.67, "effective_density_of_conduction_states_at_300_K_per_cm3": 1.4e+19, "distance_to_the_next_conduction_band_of_its_spin_eV": 0.67, "hole_mass_mₑ": 11, "hole_density_of_states_mass_mₑ": 17, "effective_density_of_valence_states_at_300_K_per_cm3": 1.8e+21, "distance_to_the_next_valence_band_of_its_spin_eV": 0.0}, "ground_state": {"method": "r²SCAN+U", "program": "dft", "energy_above_hull_meV_per_atom": 104, "magnetic_order": "antiferromagnetic"}, "notes_on_the_results": {"notes": ["The magnetic cell is twice as large as the crystal's primitive cell. That folds the bands, so the next band can be the same one, brought from another wavevector.", "The remaining notes are on the crystal's structure and ground state.", "The crystal lies 104 meV per atom above another structure of this formula, a measured one (COD 1538523) in space group Cmcm."], "on_the_method": {"known_error": "We have no test on magnets or on bands as narrow as its holes', whose masses depend strongly on the functional and the U, and whose real carriers often hop as small polarons."}}, "run_times": {"this_property": ["r²SCAN+U single point with band energies, 5 runs (12 atoms, 216 k-points, spin-polarised): from 15 s (bands at 30 k-points) to 47 s (bands at 164 k-points) on 16 vCPUs (Intel Xeon), summing to 2.8 min.", "BoltzTraP2, band interpolation and Boltzmann transport (12 atoms, 12 bands, 220 irreducible k-points): 7 s on 4 vCPUs (AMD EPYC).", "Together these used 45 vCPU-minutes."]}}